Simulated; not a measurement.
{"formula": "HfVAl2", "space_group": "P4/mmm", "property": "magnetic ground state among collinear orders", "method": {"name": "r²SCAN", "program": "dft", "known_error": "On metals of V to Ni other than oxides and halides in our tests, it told rightly whether a magnet has a net moment or is an antiferromagnet in 82 of 96, made strong magnets' net moments 14% too large on average, and gave moments to 13 of 22 that have no magnetic order. Its competing phases and elements may have used any of our builds. Put on one zero, their energies agreed within 0.13 meV per atom in nine of ten, but about one magnetic run in fifty ended in another state."}, "notes": ["The moments are spins alone, and a site's is that within a sphere whose radius is about 0.4 of its atom's shortest bond.", "The values with spin–orbit coupling rest on a further run, with no atom moved and the spins started along c. All the others leave it out.", "Plain r²SCAN's moments in the antiferromagnetic metals that we tested were about right where the measured ones are large, but 1 to 2 μB too high where those are about 2 μB or less. Plain r²SCAN also gives moments, small or large, to many metals that have no magnetic order."], "caution": "Some of these results are doubtful; see the notes after them.", "values": {"magnetic_order": "antiferromagnetic", "kind_of_order_is_decided_in_this_method": true, "net_moment_μB_per_formula_unit": 0.0, "site_moments_μB": {"Hf": [0.25, -0.25], "V": [1.48, -1.48]}, "with_spin_orbit": {"sizes_of_spin_moments_μB": {"Hf": 0.24, "V": 1.42}}, "without_it_on_the_same_k_points": {"sizes_of_spin_moments_μB": {"Hf": 0.25, "V": 1.43}}, "list_of_orders": [{"order": "the ground state's order (spins opposed in none of the V–V pairs at 3.97 Å and all at 4.19 Å)", "energy_meV_per_magnetic_atom": -48}, {"order": "spins opposed in all of the V–V pairs at 3.97 Å and none at 4.19 Å", "energy_meV_per_magnetic_atom": -21}, {"order": "parallel spins (1.1 μB on V)", "energy_meV_per_magnetic_atom": 0}, {"order": "spins opposed in half of the V–V pairs at 3.97 Å and all at 4.19 Å (0.7 μB on V)", "energy_meV_per_magnetic_atom": 3.1}]}, "structure": {"cell": {"a": 4.028, "c": 4.104}, "sites": [["Hf", "1a", 0, 0, 0], ["V", "1c", 0.5, 0.5, 0], ["Al", "2e", 0, 0.5, 0.5]], "relaxed_in": "r²SCAN", "starting_structure": "a calculated one from the Alexandria database"}, "ground_state": {"method": "r²SCAN", "program": "dft", "energy_above_hull_meV_per_atom": 114}, "notes_on_the_results": {"notes": ["By their coarse meshes of k-points, the list's energies can be several meV off.", "Spins are parallel out to 4.03 Å, and opposed in all of the V–V pairs at 4.10 Å and in none at 5.70 Å. The spins form alternating (001) layers, 4.1 Å apart.", "This is the lowest state found from seven collinear starts. The list's distances and energies, per V, are from rougher runs with fewer k-points, on the structure relaxed from parallel spins. With the two compared states relaxed and with the full k-points, this state lies 83 meV per V below parallel spins. The list leaves out further states, from +7.1 up."]}}